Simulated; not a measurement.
{"material": "amorphous Si₁₄As₉Te₇₁S₆", "family": "selector and phase-change alloys", "design": {"base": "Te", "second": "S", "second_percent": 6, "third": "As", "third_percent": 9, "fourth": "Si", "fourth_percent": 14}, "nominal_atomic_percent": {"As": 9.0, "S": 6.0, "Si": 14.0, "Te": 71.0}, "method": "One cell of this glass, which learned potentials quenched from the melt and DFT then relaxed. One cell's values scatter about the glass's. The melts were cooled under a load, which was chosen to bring six trial glasses near their measured densities. So fast a quench leaves more disorder than a real glass has, and the composition may really crystallise or unmix. VASP then calculated the cells in r²SCAN+rVV10 at one k-point, without spin. A learned potential proposes how the ions follow a strain or a field, and directions in which it slides are pinned. That can leave one cell's modulus a fifth too high. The moduli are Voigt's averages, an upper bound. Neighbours are counted within 0.4 Å of the sum of their covalent radii but not across four-membered rings, and their means are over the atoms. The mean bond length averages each kind of bond's median. The formation energy is from the elements' crystals and molecules, with no correction. The electrons' responses are plain r²SCAN's. The spectrum is of independent electrons on a finer mesh, with the empty bands raised by HSE06's shift. Tauc's line is fitted where α is 100,000 to 400,000 per cm. The index is at 1550 nm, from that spectrum alone. The index leaves out the defects' absorption, below the Tauc gap or under 0.25 eV in r²SCAN. A nearly gapless cell's index can be a fifth from the others'.", "check_against_measurements": {"summary": "Against measurements on chalcogenide films and glasses, this method's mean error, and its root-mean-square error in a change, were: density 3% low and 4% (32 cases, and 1 with no value); Young's modulus 14% low and 20% (32 cases); index 7% high and 11% (18 cases); dielectric constant κ 4% high and 24% (8 cases, and 2 with no value); Tauc gap 22% low and 29% (27 cases). Over amorphous materials of all sorts, they were 1% high and 2% for 50 bond lengths, and 1% high and 13% for 53 coordination numbers. Between like materials the Tauc gap did no better than predicting no change. There were too few cases to judge dielectric constant κ. No formation energy or thermal conductivity was compared.", "properties": {"density": {"bar": "met", "least_change_taken_as_resolved": "10%"}, "Young's modulus": {"bar": "missed, with an error in a change of 20%, against a bar of 13% and 44% for predicting no change", "least_change_taken_as_resolved": "22%"}, "refractive index": {"bar": "missed, with an error in a change of 11%, against a bar of 3.5% and 22% for predicting no change", "least_change_taken_as_resolved": "13%"}, "mean bond length": {"bar": "missed, with an error in a change of 2.7% among films, against a bar of 2% and 22% for predicting no change", "least_change_taken_as_resolved": "4%"}, "mean coordination number": {"bar": "missed, with an error in a change of 13% (15% among films), against a bar of 10% and 69% for predicting no change", "least_change_taken_as_resolved": "17%"}}, "failed": {"Tauc gap, between like materials": "an error in a change of 29%, against a bar of 9% and 24% for predicting no change"}}, "atoms_in_the_cell": {"As": 8, "S": 6, "Si": 14, "Te": 70}, "density_g_per_cm3": 4.884, "youngs_modulus_gpa": 17.387, "mean_coordination": 2.469, "mean_bond_length_angstrom": 2.615, "formation_energy_ev_per_atom": 0.021, "bulk_modulus_gpa": 14.473, "shear_modulus_gpa": 6.689, "failures": [], "structure_from_the_learned_potential": {"cubic_cell_side_angstrom": 14.903, "positions_angstrom": {"As": [[8.211, 10.841, 13.288], [12.638, 0.248, 6.448], [12.443, 3.298, 0.019], [7.295, 4.397, 12.635], [11.191, 13.832, 7.924], [0.769, 6.196, 10.816], [6.067, 11.846, 13.954], [9.782, 4.13, 12.913]], "S": [[14.831, 14.568, 13.827], [2.345, 8.999, 12.789], [14.874, 11.549, 12.218], [13.325, 11.715, 0.517], [14.804, 5.631, 7.613], [1.847, 12.22, 0.223]], "Si": [[11.419, 12.587, 14.807], [13.782, 1.821, 3.454], [7.244, 6.394, 11.322], [14.082, 5.056, 5.635], [1.955, 14.295, 14.536], [10.796, 1.512, 5.728], [12.562, 13.522, 4.736], [10.119, 6.189, 14.146], [8.959, 12.775, 12.092], [1.843, 6.524, 7.401], [0.262, 9.468, 12.589], [14.876, 12.473, 14.156], [1.934, 6.885, 12.777], [9.444, 7.016, 10.864]], "Te": [[3.196, 12.397, 4.455], [5.637, 8.018, 12.398], [12.752, 1.79, 11.567], [4.505, 6.706, 1.721], [9.705, 10.897, 0.584], [13.839, 4.087, 12.856], [0.955, 10.947, 3.692], [3.718, 10.142, 7.072], [3.902, 5.441, 13.104], [3.289, 5.527, 5.587], [10.431, 13.262, 3.32], [6.702, 11.125, 5.432], [13.219, 13.141, 9.506], [7.024, 12.147, 2.886], [10.647, 4.846, 10.586], [4.441, 14.064, 2.493], [11.089, 14.779, 1.046], [7.474, 0.585, 8.045], [1.853, 2.817, 10.415], [11.325, 2.432, 3.441], [11.434, 13.085, 12.36], [12.703, 11.363, 5.972], [4.996, 14.467, 6.601], [5.623, 3.39, 0.39], [6.86, 3.107, 10.378], [0.118, 2.713, 5.469], [0.193, 6.341, 3.723], [9.127, 5.532, 2.848], [3.619, 4.075, 2.25], [0.412, 12.767, 7.725], [10.672, 8.193, 12.708], [4.083, 8.379, 3.91], [14.465, 14.271, 3.275], [3.096, 6.39, 9.552], [6.721, 7.642, 5.399], [1.225, 8.946, 7.191], [6.208, 10.272, 10.825], [3.214, 0.902, 8.672], [2.224, 13.451, 9.744], [10.13, 0.973, 9.307], [14.231, 8.371, 10.544], [8.041, 6.796, 0.542], [2.032, 9.03, 2.035], [2.38, 0.864, 1.64], [13.69, 8.617, 4.593], [9.493, 8.534, 4.173], [8.763, 12.263, 9.605], [13.981, 8.753, 14.72], [3.293, 2.33, 12.895], [11.76, 9.07, 2.635], [3.67, 14.468, 12.741], [4.539, 3.477, 7.027], [10.828, 10.383, 9.629], [11.635, 5.593, 5.726], [7.072, 5.017, 4.633], [4.611, 1.651, 4.838], [11.915, 5.723, 0.978], [7.703, 2.054, 1.476], [10.764, 3.408, 7.399], [8.678, 0.074, 5.53], [0.422, 6.321, 14.707], [7.738, 0.051, 12.447], [9.452, 8.186, 8.62], [6.85, 14.332, 0.122], [6.598, 5.582, 9.007], [5.58, 10.461, 1.183], [6.131, 9.009, 8.321], [14.656, 2.979, 1.39], [14.174, 2.291, 9.329], [9.58, 10.994, 5.727]]}}, "structure_relaxed_by_dft": {"cubic_cell_side_angstrom": 15.095, "positions_angstrom": {"As": [[8.337, 11.002, 13.513], [12.879, 0.441, 6.58], [12.571, 3.275, 14.916], [7.375, 4.463, 12.833], [11.471, 14.202, 8.126], [0.81, 6.35, 10.993], [6.214, 12.131, 14.014], [9.879, 4.187, 12.992]], "S": [[14.897, 14.703, 14.25], [2.363, 9.05, 13.153], [0.063, 11.693, 12.605], [13.518, 11.767, 0.696], [14.861, 5.612, 7.787], [1.84, 12.471, 0.436]], "Si": [[11.639, 12.581, 15.048], [13.946, 1.935, 3.38], [7.296, 6.491, 11.55], [14.207, 5.144, 5.764], [1.882, 14.506, 14.821], [11.012, 1.638, 5.746], [12.79, 13.909, 4.833], [10.252, 6.225, 14.249], [9.239, 12.875, 12.325], [1.716, 6.505, 7.526], [0.296, 9.588, 12.94], [15.054, 12.606, 14.553], [1.95, 6.945, 12.993], [9.478, 7.134, 11.031]], "Te": [[3.265, 12.818, 4.508], [5.657, 8.119, 12.558], [12.74, 1.476, 11.711], [4.635, 6.874, 1.72], [9.876, 10.924, 0.631], [13.913, 4.024, 12.772], [1.078, 11.175, 3.869], [3.673, 10.15, 7.055], [3.898, 5.476, 13.372], [2.943, 5.548, 5.544], [10.675, 13.551, 3.387], [6.606, 11.439, 5.176], [13.547, 13.127, 9.482], [7.219, 12.416, 2.677], [10.671, 4.97, 10.652], [4.454, 14.452, 2.536], [11.236, 14.842, 0.995], [7.512, 1.128, 7.814], [1.861, 2.773, 10.645], [11.486, 2.485, 3.398], [11.75, 12.758, 12.548], [12.834, 11.722, 6.02], [5.248, 14.997, 6.654], [5.77, 3.458, 0.548], [6.883, 3.175, 10.569], [0.072, 2.82, 5.399], [0.156, 6.543, 3.947], [9.206, 5.443, 2.75], [3.769, 4.256, 2.361], [0.309, 12.867, 7.412], [10.783, 8.282, 12.846], [4.545, 8.538, 3.933], [14.683, 14.581, 3.319], [3.082, 6.356, 9.625], [6.907, 7.402, 5.688], [1.178, 8.97, 7.369], [6.263, 10.405, 11.029], [3.42, 1.346, 8.615], [2.388, 13.863, 9.261], [10.595, 1.004, 9.826], [14.503, 8.56, 10.831], [8.149, 6.756, 0.465], [2.224, 9.193, 2.319], [2.406, 1.039, 1.605], [13.868, 8.918, 4.724], [9.507, 8.42, 4.194], [8.914, 12.542, 9.818], [14.133, 8.816, 14.996], [3.312, 2.313, 13.013], [11.847, 9.183, 2.785], [3.467, 14.598, 12.903], [4.821, 3.869, 6.833], [10.758, 10.491, 9.549], [11.729, 5.647, 5.725], [7.197, 4.902, 4.576], [4.672, 1.899, 4.739], [12.038, 5.628, 0.883], [7.796, 2.005, 1.593], [10.768, 3.606, 7.345], [8.941, 0.122, 5.536], [0.211, 6.287, 14.723], [8.204, 0.078, 12.697], [9.318, 8.247, 8.758], [6.834, 14.678, 15.087], [6.719, 5.628, 9.204], [5.457, 10.916, 1.073], [5.875, 9.219, 8.51], [14.803, 2.996, 1.243], [0.111, 0.486, 10.373], [9.197, 10.752, 5.774]]}}, "run_times": ["melt and quench on a learned NEP in LAMMPS, and an anneal on PET-MAD-S 1.6, 6 runs (97 to 102 atoms): 667 to 795 s each on 4 vCPUs (Intel Xeon).", "r²SCAN+rVV10 relaxation in VASP, 6 runs (97 to 102 atoms): 518 to 2,315 s each on 16 vCPUs (AMD EPYC, Intel Xeon).", "a step, with no result, 4 runs: 81 to 137 s each on 16 vCPUs (AMD EPYC, Intel Xeon).", "r²SCAN+rVV10 elastic constants in VASP, 6 runs (97 to 102 atoms): 1,099 to 2,087 s each on 16 vCPUs (AMD EPYC, Intel Xeon).", "HSE06 levels in VASP, 4 runs (97 to 102 atoms): 210 to 307 s each on 16 vCPUs (AMD EPYC, Intel Xeon).", "r²SCAN optical spectrum in VASP, 4 runs (97 to 102 atoms): 507 to 1,068 s each on 16 vCPUs (AMD EPYC, Intel Xeon)."]}